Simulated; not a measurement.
{"formula": "Fr3Ca2H7", "space_group": "I4/mmm", "property": "spin–orbit splittings at the band edges", "method": {"name": "r²SCAN with spin–orbit coupling", "program": "dft", "known_error": "In our tests on 11 semiconductors with no atom heavier than tellurium, r²SCAN's split-off energies were typically 5% under the measured ones (in Carrier and Wei, arXiv:cond-mat/0403409), while its gaps are usually too narrow, and its spin splittings have had only one test against measurement (Sakano et al., arXiv:1205.3005)."}, "notes": ["The bands, and so the gap, were made self-consistent with spin–orbit coupling, with no atom moved.", "The crystal has an inversion, which with time reversal keeps every level twofold, so no band's spins are split.", "Coordinates of k are in the reciprocal axes of the conventional cell.", "The remaining notes are on the crystal's structure and ground state.", "Nearly all the compounds of Fr from which the hull is built are copies of like elements' compounds, so a missing competing phase is likelier than usual.", "The gap in r²SCAN is typically 20 to 30% too narrow, by our tests."], "structure": {"cell": {"a": 4.635, "c": 25.141}, "sites": [["Fr", "2a", 0, 0, 0], ["Fr", "4e", 0, 0, 0.1867], ["Ca", "4e", 0, 0, 0.4073], ["H", "2b", 0, 0, 0.5], ["H", "4e", 0, 0, 0.3165], ["H", "8g", 0, 0.5, 0.0936]], "relaxed_in": "r²SCAN", "starting_structure": "a guess, made by putting other elements into another crystal's structure, with its cell estimated from like compounds, by learned potentials and a fit to DFT's volumes"}, "values": {"r²SCAN_gap_without_the_coupling_eV": 3.17, "r²SCAN_gap_with_the_coupling_eV": 3.14, "valence_top_at": "zone-boundary point k = (0.5, 0, 0.5)", "conduction_bottom_at": "zone-boundary point k = (0.5, 0, 0.5)", "valence_spin_splitting_meV": 0, "valence_spin_splitting_coefficient_α_eV_Å": 0, "conduction_spin_splitting_meV": 0, "conduction_spin_splitting_coefficient_α_eV_Å": 0}, "ground_state": {"method": "r²SCAN", "program": "dft", "energy_above_hull_meV_per_atom": 5, "magnetic_order": "none"}, "notes_on_the_results": {"notes": ["Without the coupling, neither edge is a threefold level that lies clear of the other bands, so no split-off energy is given."]}, "run_times": {"this_property": ["r²SCAN+SOC single point with band energies (12 atoms, 49 k-points, with a search for the band edges over many further k-points): 33 s on 16 vCPUs (AMD EPYC)."]}}